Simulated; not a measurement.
{"formula": "FeCo", "space_group": "Pm-3m", "property": "barrier to an atom's migration", "of": {"atom": "Co", "mechanism": "interstitial", "path": "the easiest"}, "method": {"name": "r²SCAN in a supercell, on paths from nudged elastic bands in the learned potential PET-OMat", "program": "The DFT code, with UPET 0.3.1 and ASE 3.30 for the paths"}, "notes": ["The barrier is the least energy, above the lowest form of one isolated interstitial, at which the hops that were found join into an endless path. The energy to make the interstitial, its binding to other defects, and zero-point motion are left out.", "The supercell has 54 atoms and repeats every 8.5 Å, with the crystal's lattice held. The interstitial is neutral, since the crystal is a metal.", "Each energy has its own size correction, for the strain between the defect and its periodic copies, which the potential finds in a cell of 216 atoms.", "For such a defect a potential can be much farther from DFT than for a simple ion in a salt. PET-OMat takes no spins as input, and learned mostly from parallel ones.", "Fixed settings of the search for hops, unless a run says otherwise: BFGS relaxes the defect's forms to 0.015 eV/Å or for 150 steps, whichever comes first. A band starts with 5 to 9 images between its ends, and has springs of 1 eV/Å² and the improved tangent. FIRE moves it to 0.3 eV/Å or for 25 steps, and then, with its top image climbing and looser limits for the others, to 0.04 eV/Å or for 80 steps. A band that passes a resting place is split there. A top image that hasn't settled is then moved on its own, by BFGS. A hop is given up if its ends relax to other places, if over 0.12 eV/Å is left on its top image, or if an atom jumps over 2.2 Å between images. In a larger cell BFGS relaxes each form and saddle to 0.01 eV/Å or for 110 steps, with a saddle kept from moving along its band. Any band still running 120 minutes into the search is stopped, and so is any relaxation at 180 minutes.", "Fixed settings of DFT's correction of a hop: it takes up to 10 quasi-Newton steps, which start from the potential's force constants and move no atom over 0.2 Å. They end once the next is predicted to change the energy by under 0.02 eV, or 0.06 after the last that is allowed, and that change is added. A saddle whose first forces reach 0.15 eV/Å (rms) is also tested by a step off it.", "The remaining notes are on the crystal's structure and ground state.", "r²SCAN can give a metal moments that are too large, or that the real one lacks, and can choose the wrong order."], "caution": "Some of these results are doubtful; see the notes after them.", "structure": {"cell": {"a": 2.838}, "sites": [["Fe", "1a", 0, 0, 0], ["Co", "1b", 0.5, 0.5, 0.5]], "relaxed_in": "r²SCAN", "starting_structure": "a measured one from the Crystallography Open Database"}, "values": {"barrier_eV": 0.34, "path_crosses_the_crystal": "in all three directions", "hops_calculated_in_DFT": [{"between": "form A and form A", "length_Å": 0.99, "direction": "along ⟨110⟩", "saddle_above_the_lowest_form_eV": 0.34}, {"between": "form A and form A", "length_Å": 1.42, "direction": "along ⟨100⟩", "saddle_above_the_lowest_form_eV": 0.34}, {"between": "form A and form B", "atoms_move_by_Å": [1.72, 0.98], "saddle_above_the_lowest_form_eV": 0.34}], "energy_above_the_lowest_form_eV": {"form A": 0.0, "form B": 0.03}, "neighbours_of_the_moving_atom": {"at_the_limiting_saddle": "2 Co at 1.99 to 2.17 Å and 2 Fe at 2.06 to 2.14 Å", "nearest_other_atom_there": "Co at 2.37 Å", "nearest_Co_there_had_they_not_moved": "1.33 to 1.97 Å"}, "size_correction_in_the_barrier_eV": 0.02, "by_the_learned_potential_alone": {"barrier_eV": 0.26, "energies_along_the_limiting_hop_without_size_correction_eV": [0.0, 0.12, 0.25, 0.14, 0.06, 0.12, 0.25, 0.14, 0.0], "limiting_hop_bows_by_Å": 0.7}}, "ground_state": {"method": "r²SCAN", "program": "dft", "energy_above_hull_meV_per_atom": 0, "magnetic_order": "ferromagnetic"}, "notes_on_the_results": {"notes": ["The potential's own values, the hops' lengths and the size corrections come from structures that the learned potential PET-OMat relaxed and DFT didn't. The potential was trained on PBE.", "As the potential relaxes it, without DFT, the interstitial can rest in several forms. Form A is at (0.00, 0.25, 0.25), with 3 Fe at 2.01 to 2.31 Å and 2 Co at 2.12 Å (1 atom of Fe has moved 1.0 Å). Form B, which is 0.08 eV higher, is a pair of Co atoms 2.00 Å apart, in place of one on a site of Co.", "In the potential, and before any correction for the cell's size, the limiting hop has a resting place on the way, 0.18 eV below the saddle.", "The supercell's net moment is 128.9 μB with the interstitial at rest, and 129.3 at the saddle, where the moving Co has 1.7. Each was started from one pattern of spins, and other states of the spins or orbitals, which weren't searched, could shift the barrier.", "On the potential's interstitial and saddle, r²SCAN found forces of 0.18 eV/Å (rms). Relaxing them in r²SCAN moved atoms by up to 0.09 Å. That took 1 step for the interstitial and 1 step for the saddle.", "In the supercell the potential has 0.25 eV for the saddle that limits its own easiest path, and on the same structures, with no atom moved, a second potential, MACE-MPA-0, has 0.24 eV.", "The search follows a limited number of forms and hops, and can miss a lower path. Of 14 candidate hops, 5 were followed to a saddle."]}, "run_times": {"this_property": ["The learned potential PET-OMat, relaxations and nudged elastic bands for an interstitial's hops (55 atoms, at least 5 paths, minima and saddles relaxed again with 217 atoms): 10 min on 16 vCPUs (AMD EPYC).", "The learned potential PET-OMat, finite-difference Hessian to precondition DFT's steps, 5 runs (55 atoms): 24 to 43 s each on 4 vCPUs, summing to 2.7 min.", "r²SCAN single point, 5 runs (55 atoms, 5×5×5 k-mesh, spin-polarised): 7.4 to 31 min each on 16 vCPUs, summing to 66 min.", "r²SCAN single point, 9 runs (55 atoms, 5×5×5 k-mesh, spin-polarised): 18 to 40 min each on 32 vCPUs, summing to 3.8 h.", "Together these used 143 vCPU-hours."]}}